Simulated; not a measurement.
{"formula": "CuGaTe2", "space_group": "I-42d", "property": "relaxed structure and ground state", "method": {"name": "SCAN", "program": "VASP 6.6.1", "in_general": "The crystal is relaxed with density functional theory in VASP, a plane-wave PAW code, using SCAN, a meta-GGA functional, with spin. DFT starts from a learned potential's guess (PET-MAD or PET-OMat) where that lies near the starting structure, and from the starting structure too where the guess goes far. A few collinear magnetic orders are tried wherever a moment survives, and the relaxation keeps the starting symmetry unless such an order lowers it. All this is at 0 K, for perfectly ordered crystals, without zero-point energy, spin–orbit coupling, a Hubbard U or long-range dispersion forces. VASP gives the energies, forces and stresses, and our own optimiser moves the atoms and the cell, with the stress corrected for the finite cutoff.", "caveats": ["Spin–orbit coupling, which is left out, may narrow or close this gap. In our tests on 257 tellurides, pooled over methods from PBE and r²SCAN to hybrids and G₀W₀, it took 0.2 eV off the gap in the median, and up to 0.6."]}, "structure": {"cell": {"a": 5.999, "c": 11.968}, "sites": [["Cu", "4a", 0, 0, 0], ["Ga", "4b", 0, 0, 0.5], ["Te", "8d", 0.2356, 0.25, 0.125]], "relaxed_in": "SCAN", "starting_structure": "a calculated one from the Materials Project", "before_relaxation": {"space_group": "I-42d", "cell": {"a": 6.025, "c": 12.025}, "sites": [["Cu", "4a", 0, 0, 0], ["Ga", "4b", 0, 0, 0.5], ["Te", "8d", 0.2386, 0.25, 0.125]]}}, "values": {"volume_Å3_per_atom": 26.92, "density_g_per_cm3": 5.99, "formation_energy_eV_per_atom": -0.281, "band_gap_eV": 0.52, "least_direct_gap_eV": 0.52, "magnetic_order": "none"}, "measured": ["Measured at an unlisted temperature: a = 5.994 Å and c = 11.910 Å (Hahn et al., Zeitschrift für anorganische und allgemeine Chemie 271, 153, 1953; COD 1542204). The relaxed volume is 0.7% larger. Only the cell is compared, since that entry's coordinates are uncertain."], "notes_on_the_results": {"notes": ["Relaxed CuGaTe₂: space group I-42d, 8 atoms in the primitive cell, 26.92 Å³ per atom, 5.99 g/cm³", "Neighbours: Cu has 4 Te at 2.55 Å [CuTe₄ tetrahedron]. Ga has 4 Te at 2.65 Å [GaTe₄ tetrahedron]. Te has 2 Cu at 2.55 Å and 2 Ga at 2.65 Å.", "Formation energy: −0.281 eV per atom, from fcc Cu (space group Fm-3m), α-Ga (space group Cmce) and trigonal Te (space group P3_121).", "Magnetism: no moments survive from a start with parallel spins.", "Band gap (SCAN): 0.52 eV, direct, at Γ. Spin–orbit coupling, which is left out, may narrow or close this gap. In our tests on 257 tellurides, pooled over methods from PBE and r²SCAN to hybrids and G₀W₀, it took 0.2 eV off the gap in the median, and up to 0.6."]}, "run_times": {"this_calculation": ["VASP, SCAN single point, 3 runs (8 atoms): from 11 min (128 k-points) to 62 min (3×3×3 k-mesh, spin-polarised, light settings) on 4 vCPUs (AMD EPYC), summing to 84 min.", "The learned potential PET-OMat, finite-difference Hessian to precondition DFT's relaxation (8 atoms): 15 s on 4 vCPUs (Intel Xeon).", "VASP, SCAN relaxation (8 atoms, 75 k-points, 3 steps): 7.5 min on 16 vCPUs (Intel Xeon).", "VASP, SCAN single point with band energies (8 atoms, 5×5×5 k-mesh, bands at 83 k-points): 7.6 min on 16 vCPUs (Intel Xeon).", "Together these used 9.6 vCPU-hours."]}}